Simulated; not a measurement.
{"formula": "YAg2GaS4", "space_group": "P1", "property": "band gap", "method": {"name": "HSE06, without phonons or spin–orbit coupling, but for the values that name the coupling", "program": "dft", "known_error": "In our tests on 80 compounds of Cu or Ag, HSE06 missed the measured gap by 0.35 eV on average, and was usually too narrow."}, "structure": {"cell": {"a": 7.535, "b": 7.786, "c": 7.801, "alpha": 103.25, "beta": 109.99, "gamma": 112.96}, "sites": [["Ag", "1a", 0, 0, 0], ["Ag", "1a", 0.2212, 0.9388, 0.4368], ["Ag", "1a", 0.4782, 0.1818, 0.1636], ["Ag", "1a", 0.7244, 0.4127, 0.9578], ["Y", "1a", 0.3793, 0.5927, 0.9736], ["Y", "1a", 0.8565, 0.0787, 0.4417], ["Ga", "1a", 0.4332, 0.5495, 0.5205], ["Ga", "1a", 0.9695, 0.5799, 0.5732], ["S", "1a", 0.2873, 0.372, 0.1832], ["S", "1a", 0.3479, 0.3088, 0.6533], ["S", "1a", 0.3521, 0.7784, 0.6914], ["S", "1a", 0.4241, 0.8868, 0.2559], ["S", "1a", 0.812, 0.7776, 0.6268], ["S", "1a", 0.8255, 0.7899, 0.1558], ["S", "1a", 0.8793, 0.3556, 0.2738], ["S", "1a", 0.929, 0.3911, 0.7578]], "relaxed_in": "r²SCAN", "starting_structure": "a calculated one from the Alexandria database"}, "values": {"band_gap_eV": 1.76, "gap_type": "direct", "valence_top_at": "Γ", "conduction_bottom_at": "Γ", "least_direct_gap_eV": 1.76, "band_gap_with_spin_orbit_eV": 1.76}, "ground_state": {"method": "r²SCAN", "program": "dft", "energy_above_hull_meV_per_atom": 92, "band_gap_eV": 1.15, "magnetic_order": "none"}, "notes_on_the_results": {"notes": ["Spin–orbit coupling doesn't change the gap in r²SCAN on this structure, and so is taken not to change HSE06's."]}, "run_times": {"this_property": ["HSE06 single point with band energies (16 atoms, 48 k-points, bands at 3 k-points): 47 s on 32 vCPUs (Intel Xeon).", "r²SCAN+SOC single point with band energies (16 atoms, 3×3×3 k-mesh, with a search for the band edges over many further k-points): 90 s on 16 vCPUs (AMD EPYC).", "Together these used 49 vCPU-minutes.", "Of these, the runs added for a study of the band edges with spin–orbit coupling (methods run: r²SCAN+SOC) used 24 vCPU-minutes.", "A calculation may also rest on runs that weren't added for it."]}}